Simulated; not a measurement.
{"material": "amorphous SiO₂/largely crystalline HfO₂ with an oxide layer of 50% Mg and 50% Zr", "family": "dipole layers between amorphous silica and largely crystalline hafnia", "design": {"dopant": "Zr", "codopant": "Mg", "share": 50}, "added_cations_1e14_per_cm2": {"Mg": 3.63, "Zr": 3.63}, "method": "Learned potentials made this structure. NEP89 quenched the two films, and PET-MAD relaxed them, and then, with every mass set to 25 u, melted the middle of the stack at 5000 K, held it at 3200 K for 4.5 ps, cooled it to 1400 K in 9 ps and then to 100 K, and relaxed it. r²SCAN at 500 eV (PAW, Γ point, dipole correction) then relaxed it for up to 12 steps, towards 0.12 eV/Å. Atoms tagged 0 stayed where the potentials put them, and those tagged 2 moved as one body. The undoped stacks' and crystalline oxides' values were calculated beforehand in the DFT code, with the same PAW files. A threshold shift is the vacuum step of a blank, which is the same stack with a layer of HfO₂, less this stack's.", "check_against_measurements": "This method missed its check: for six elements, differences between mean shifts were 0.32 V off, where 0.25 was allowed and predicting no change gives 0.44. That supports a large change's direction, and not its size. The other quantities are unchecked. No measured shift was compared for Zr.", "limits": "There is no silicon channel, gate metal or fixed charge, and the layer was put at the interface by hand. The potentials have no explicit long-range electrostatics. PET-MAD's energies favour large dipoles more than r²SCAN's do, so it probably exaggerates differences between layers. The slab's free faces can set its gap. The melt's height is fixed by an assumed volume for each oxide, which the added thickness mostly repeats.", "note": "This is one small glass. Its step scatters from glass to glass by 0.6 to 1.2 V, depending on the layer, so only the mean of many is a prediction. A state's shares are as the DFT code divides it among the atoms, and another division would give other shares.", "zero_of_the_shifts": "The blank only adds HfO₂ to HfO₂, which should shift nothing, yet its vacuum step lies 0.26 ± 0.05 V from that of the stack with no layer, for an unknown cause. So the zero of these shifts is unsure by about that much, and those from the blank were mostly more negative than the measured ones. This layer's mean shift is negative from the blank and positive from the stack with no layer, so the calculation doesn't show which way it moves a threshold.", "threshold_shift_of_all_cells_V": {"mean": -0.186, "standard_error": 0.068, "cells": 127, "mean_from_the_stack_with_no_layer": 0.075}, "r2SCAN": {"vacuum_step_hafnia_less_silica_eV": -1.576, "slab_gap_eV": 3.779, "highest_filled_state_shares": {"O": 0.96, "Si": 0.0, "Hf": 0.02, "Mg": 0.01, "Zr": 0.01}, "lowest_empty_state_shares": {"O": 0.31, "Si": 0.0, "Hf": 0.09, "Mg": 0.01, "Zr": 0.59}, "threshold_shift_V": -0.041, "largest_force_left_eV_per_angstrom": 0.462, "dopants": {"Mg": {"effective_coordination_number": 4.42, "oxygen_bond_angstrom": 2.034, "share_of_its_oxygens_on_Si": 0.39, "share_of_its_oxygens_on_Hf": 0.72}, "Zr": {"effective_coordination_number": 5.1, "oxygen_bond_angstrom": 2.088, "share_of_its_oxygens_on_Si": 0.33, "share_of_its_oxygens_on_Hf": 0.71}}, "Si_O_Si_bridges": 41, "oxygens_on_one_Si": 14, "O_O_bonds": 0}, "structure_from_the_learned_potentials": {"cell_angstrom": [10.5, 10.5, 29.0], "elements": "O O O O Si O Si O O O O O Si O O Si Si Si O Si Si O O O Si O Si O O Si O O O Si O O O O O Si Si O O Si O O O O O Si Si O O O O O O Si Si O Si O O O Si Si O O Si O O Si O O Hf Hf O O O O O O O O O Hf Hf O Hf O Hf Hf Hf Hf O O Hf O Hf O O O O O O O O Hf Hf O Hf Hf Hf O O O Hf O O O O O O Hf O Hf O O O O O O Hf Hf O O O Hf O O O O Hf Hf O O Mg O O Mg Zr O O O Zr O O O O O Zr Zr Mg Mg", "tags": "10110000110111101011100100001110110111110001000101110100000011100101001011211212112221121211122221221211121222221122222121121111121221211112221211111111111111111111", "positions_angstrom": [[2.817, 1.03, 10.524], [8.443, 6.073, 7.95], [6.023, 0.626, 15.462], [8.514, 3.758, 12.193], [9.724, 2.888, 8.432], [2.887, 0.908, 8.136], [4.263, 3.494, 7.104], [10.034, 6.24, 5.941], [0.895, 9.502, 10.117], [9.922, 0.423, 13.485], [4.219, 4.968, 6.437], [9.551, 6.329, 10.51], [3.689, 1.704, 9.277], [5.699, 5.306, 12.924], [0.73, 5.482, 12.529], [7.697, 0.242, 5.962], [9.964, 1.46, 14.689], [8.454, 5.959, 6.317], [6.929, 1.962, 11.151], [4.364, 5.404, 12.007], [4.708, 1.509, 15.157], [3.634, 6.554, 8.299], [2.22, 6.694, 6.135], [10.108, 3.036, 14.207], [1.938, 1.7, 7.05], [7.77, 4.581, 5.727], [6.352, 8.117, 6.221], [4.83, 7.526, 6.077], [4.951, 3.012, 14.568], [6.103, 0.659, 10.647], [9.079, 2.21, 9.798], [3.028, 2.708, 6.348], [8.927, 8.769, 9.111], [8.845, 5.397, 9.37], [8.655, 2.882, 7.244], [7.625, 4.437, 9.921], [3.331, 8.766, 9.812], [3.815, 0.908, 13.839], [3.731, 3.976, 11.718], [8.054, 3.078, 10.793], [7.491, 9.409, 8.605], [9.236, 10.458, 5.518], [0.541, 7.594, 8.035], [2.407, 9.899, 10.583], [6.641, 9.567, 5.489], [3.904, 3.24, 8.696], [10.012, 4.357, 9.066], [5.182, 1.168, 9.433], [6.643, 8.289, 7.804], [3.256, 7.116, 9.791], [1.933, 5.499, 13.653], [4.593, 8.8, 13.703], [7.672, 0.173, 7.596], [1.77, 6.696, 10.401], [0.144, 10.117, 7.803], [0.609, 8.67, 5.634], [5.844, 3.1, 6.933], [0.024, 8.908, 8.883], [0.727, 7.261, 6.435], [7.322, 1.73, 5.409], [0.429, 6.647, 11.345], [8.629, 1.508, 15.622], [4.379, 6.453, 10.768], [1.306, 0.767, 5.878], [0.179, 10.134, 6.172], [4.086, 10.058, 12.886], [0.671, 2.4, 7.851], [0.113, 7.994, 12.141], [3.73, 6.478, 6.701], [7.495, 7.1, 5.675], [5.206, 0.102, 11.855], [7.357, 3.101, 6.316], [5.022, 5.313, 19.939], [4.59, 3.568, 18.089], [7.418, 7.095, 23.163], [0.93, 3.693, 19.403], [1.673, 6.571, 14.875], [8.566, 1.846, 23.59], [9.984, 4.896, 15.858], [8.892, 3.597, 21.778], [10.223, 1.956, 20.039], [2.593, 10.225, 18.538], [3.315, 5.342, 23.588], [0.918, 3.593, 21.585], [0.879, 8.845, 23.543], [3.846, 1.485, 18.332], [7.614, 0.67, 17.032], [8.567, 8.844, 23.591], [3.633, 5.438, 18.071], [6.166, 3.598, 21.578], [8.928, 4.638, 13.915], [0.63, 0.341, 19.321], [0.891, 6.932, 19.418], [7.418, 3.596, 23.164], [3.321, 8.849, 23.587], [6.125, 8.847, 23.532], [4.757, 8.848, 22.057], [4.29, 8.798, 16.169], [10.009, 8.846, 22.068], [3.32, 1.846, 23.586], [9.393, 0.201, 18.132], [3.637, 3.596, 21.77], [5.08, 1.889, 19.971], [2.668, 9.68, 12.176], [2.003, 4.248, 17.459], [3.642, 7.096, 21.778], [10.185, 5.343, 19.908], [4.757, 1.848, 22.057], [7.421, 0.094, 23.164], [0.876, 1.847, 23.545], [10.009, 1.847, 22.069], [2.171, 3.594, 23.167], [3.968, 8.779, 18.07], [10.226, 8.836, 15.306], [8.89, 7.099, 21.772], [6.121, 5.346, 23.535], [2.171, 7.096, 23.168], [6.168, 7.094, 21.576], [0.92, 7.098, 21.584], [7.506, 4.342, 15.387], [3.641, 0.098, 21.77], [4.02, 5.56, 15.995], [2.48, 7.341, 18.147], [2.176, 0.095, 23.169], [2.082, 2.029, 19.171], [6.376, 6.998, 19.489], [3.658, 1.622, 16.368], [7.393, 5.205, 18.69], [4.951, 8.654, 19.945], [0.873, 5.35, 23.536], [10.11, 7.117, 17.745], [8.563, 5.348, 23.587], [4.754, 5.345, 22.059], [10.423, 6.974, 15.762], [6.125, 1.848, 23.531], [0.074, 8.861, 19.81], [7.315, 2.601, 18.027], [6.058, 3.596, 19.432], [9.196, 6.631, 14.157], [8.894, 0.096, 21.778], [0.919, 0.095, 21.588], [6.168, 0.095, 21.578], [5.603, 5.018, 14.898], [10.005, 5.349, 22.063], [5.458, 0.116, 18.1], [5.105, 6.974, 17.995], [9.046, 8.76, 18.168], [7.538, 9.066, 13.602], [6.169, 6.897, 15.166], [6.344, 10.064, 19.741], [8.454, 4.154, 17.308], [7.564, 8.538, 19.373], [6.919, 9.921, 10.022], [10.153, 3.295, 17.773], [9.458, 8.955, 13.483], [7.614, 9.224, 16.647], [2.238, 5.318, 19.661], [0.763, 1.458, 15.699], [3.327, 6.16, 13.136], [2.124, 3.998, 14.243], [6.265, 8.845, 15.117], [1.008, 3.405, 15.988], [3.449, 2.829, 13.181], [3.675, 7.38, 14.939]]}, "structure_after_r2SCAN": {"cell_angstrom": [10.5, 10.5, 29.0], "elements": "O O O O Si O Si O O O O O Si O O Si Si Si O Si Si O O O Si O Si O O Si O O O Si O O O O O Si Si O O Si O O O O O Si Si O O O O O O Si Si O Si O O O Si Si O O Si O O Si O O Hf Hf O O O O O O O O O Hf Hf O Hf O Hf Hf Hf Hf O O Hf O Hf O O O O O O O O Hf Hf O Hf Hf Hf O O O Hf O O O O O O Hf O Hf O O O O O O Hf Hf O O O Hf O O O O Hf Hf O O Mg O O Mg Zr O O O Zr O O O O O Zr Zr Mg Mg", "tags": "10110000110111101011100100001110110111110001000101110100000011100101001011211212112221121211122221221211121222221122222121121111121221211112221211111111111111111111", "positions_angstrom": [[2.833, 0.966, 10.534], [8.443, 6.073, 7.95], [5.87, 0.41, 15.566], [8.553, 3.656, 12.205], [9.724, 2.888, 8.432], [2.887, 0.908, 8.136], [4.263, 3.494, 7.104], [10.034, 6.24, 5.941], [0.908, 9.444, 10.123], [10.027, -0.044, 13.254], [4.219, 4.968, 6.437], [9.579, 6.315, 10.489], [3.685, 1.701, 9.289], [5.736, 5.06, 12.919], [0.746, 5.184, 12.39], [7.697, 0.242, 5.962], [10.011, 1.033, 14.413], [8.454, 5.959, 6.317], [6.935, 1.922, 11.145], [4.472, 5.154, 11.887], [4.616, 1.306, 15.113], [3.634, 6.554, 8.299], [2.22, 6.694, 6.135], [10.171, 2.632, 14.07], [1.938, 1.7, 7.05], [7.77, 4.581, 5.727], [6.352, 8.117, 6.221], [4.83, 7.526, 6.077], [5.015, 2.737, 14.453], [6.101, 0.633, 10.636], [9.084, 2.194, 9.784], [3.028, 2.708, 6.348], [8.927, 8.774, 9.102], [8.838, 5.39, 9.37], [8.655, 2.882, 7.244], [7.636, 4.42, 9.95], [3.359, 8.68, 9.831], [3.802, 0.672, 13.791], [3.931, 3.705, 11.514], [8.063, 3.039, 10.792], [7.491, 9.409, 8.605], [9.236, 10.458, 5.518], [0.541, 7.594, 8.035], [2.422, 9.821, 10.575], [6.641, 9.567, 5.489], [3.904, 3.24, 8.696], [10.012, 4.357, 9.066], [5.174, 1.155, 9.434], [6.643, 8.289, 7.804], [3.306, 7.027, 9.814], [1.965, 5.148, 13.491], [4.648, 8.582, 13.568], [7.672, 0.173, 7.596], [1.827, 6.563, 10.39], [0.144, 10.117, 7.803], [0.609, 8.67, 5.634], [5.844, 3.1, 6.933], [0.024, 8.908, 8.883], [0.727, 7.261, 6.435], [7.322, 1.73, 5.409], [0.482, 6.476, 11.325], [8.6, 0.981, 15.212], [4.457, 6.3, 10.722], [1.306, 0.767, 5.878], [0.179, 10.134, 6.172], [4.118, 9.868, 12.822], [0.671, 2.4, 7.851], [0.246, 7.759, 12.233], [3.73, 6.478, 6.701], [7.495, 7.1, 5.675], [5.218, 0.035, 11.835], [7.357, 3.101, 6.316], [4.739, 4.746, 19.74], [4.574, 3.064, 17.863], [7.143, 6.515, 22.965], [0.76, 3.032, 19.242], [1.769, 6.224, 14.698], [8.29, 1.265, 23.393], [10.318, 4.516, 15.762], [8.617, 3.017, 21.58], [9.971, 1.412, 19.835], [2.076, 9.739, 18.133], [3.04, 4.762, 23.39], [0.643, 3.012, 21.387], [0.604, 8.265, 23.345], [3.555, 1.103, 18.141], [7.804, 0.533, 16.869], [8.292, 8.263, 23.393], [3.455, 4.832, 17.907], [5.891, 3.017, 21.38], [9.094, 4.368, 13.965], [0.432, -0.256, 19.204], [0.514, 6.321, 19.209], [7.143, 3.015, 22.966], [3.046, 8.269, 23.389], [5.85, 8.267, 23.334], [4.482, 8.267, 21.86], [3.997, 8.381, 15.989], [9.734, 8.266, 21.871], [3.045, 1.266, 23.389], [9.334, -0.268, 17.921], [3.362, 3.015, 21.572], [4.955, 1.343, 19.708], [2.681, 9.546, 12.147], [2.033, 3.334, 17.493], [3.366, 6.516, 21.58], [9.854, 4.659, 19.601], [4.482, 1.267, 21.859], [7.146, -0.486, 22.966], [0.601, 1.267, 23.348], [9.734, 1.266, 21.872], [1.896, 3.014, 22.97], [3.495, 8.316, 17.823], [10.234, 8.468, 15.494], [8.615, 6.518, 21.574], [5.845, 4.766, 23.337], [1.896, 6.515, 22.97], [5.892, 6.514, 21.378], [0.644, 6.518, 21.386], [7.661, 4.195, 15.466], [3.365, -0.482, 21.573], [3.974, 4.986, 15.878], [1.817, 6.743, 17.621], [1.9, -0.485, 22.971], [1.965, 1.396, 19.375], [5.991, 6.55, 19.313], [3.384, 1.459, 16.156], [7.117, 4.872, 18.62], [4.532, 8.139, 19.776], [0.598, 4.77, 23.338], [9.541, 6.374, 17.614], [8.288, 4.768, 23.389], [4.479, 4.765, 21.862], [10.678, 6.623, 15.881], [5.85, 1.268, 23.333], [-0.254, 8.253, 19.605], [7.4, 2.352, 17.879], [5.978, 3.105, 19.227], [9.397, 6.326, 14.239], [8.618, -0.485, 21.58], [0.644, -0.486, 21.39], [5.893, -0.485, 21.38], [5.691, 4.7, 14.89], [9.73, 4.769, 21.865], [4.731, -0.474, 17.963], [4.616, 6.525, 17.879], [8.692, 8.303, 18.02], [7.572, 8.701, 13.773], [5.962, 6.647, 15.183], [5.862, 9.638, 19.48], [8.66, 4.153, 17.402], [7.168, 8.096, 19.204], [6.898, 9.89, 10.014], [10.09, 2.768, 17.534], [9.499, 8.526, 13.624], [7.338, 9.09, 16.722], [1.934, 4.86, 19.43], [0.738, 0.947, 15.496], [3.346, 5.819, 12.956], [2.17, 3.62, 14.014], [6.132, 8.628, 15.137], [1.185, 2.833, 15.77], [3.58, 2.54, 12.953], [3.7, 6.984, 14.698]]}, "run_times": ["melt and quench of 2 cells with the learned potential PET-MAD, 64 runs (164 atoms): 2,145 to 4,724 s each on 4 vCPUs (AMD EPYC, Intel Xeon).", "r²SCAN relaxation, 127 runs (164 atoms): 98 to 1,416 s each on 16 vCPUs (AMD EPYC, Intel Xeon).", "HSE06 single point, 4 runs (164 atoms): 370 to 740 s each on 16 vCPUs (AMD EPYC, Intel Xeon)."]}